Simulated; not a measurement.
{"reaction": "TeCl(NCO) → TeCl + NCO", "what": "Loss of NCO from chloro(isocyanato)tellurium as a radical, in the gas", "ligands": {"NCO": "isocyanato"}, "about": "Each species is calculated as one uncharged molecule in vacuum, in its lowest form found, whatever its form in a real solid, liquid or vapour. Molecules are chosen to fill series, and some have never been made.", "series": ["Loss of NCO from MCl(NCO) as a radical, in the gas", "Loss of X from TeClX as a radical, in the gas", "Loss of NCO from Te(NCO)Z as a radical, in the gas"], "method": {"program": "The DFT code, in Gaussian basis sets, with all electrons and scalar relativity (X2C).", "structures": "Shapes, conformers and spins were searched with the learned potential OrbMol-v2. The lowest few of each spin were then relaxed in PBE0-D3(BJ), which also gave the harmonic vibrations. That used x2c-TZVPPall on C and H, and the energies' basis on other atoms.", "energies": "Single points on those structures, each with a search for lower electronic states, in x2c-TZVPPall (quadruple zeta from K on) with added diffuse functions, and with no counterpoise correction. Open shells are unrestricted, and so is a singlet where that lowers it. Each species has the spin that is lowest in ωB97M-V, which is the main method. ωB97M(2) is a double hybrid.", "CCSD(T)": "On restricted Hartree–Fock orbitals, in x2c-TZVPPall, plus MP2's change on going to x2c-QZVPPall with added diffuse functions. Hf to Hg instead have cc-pwCVTZ-PP and cc-pwCVQZ-PP, with core potentials. The valence is correlated, with any shells just under it, and the rest is frozen. It isn't extrapolated to a complete basis.", "thermal_terms": "An ideal gas at 1 bar, of rigid rotors with PBE0-D3(BJ)'s unscaled harmonic vibrations. The entropy of modes under about 100 cm⁻¹ is damped by Grimme's formula. Only one conformer counts, so entropies and free energies of floppy molecules are rough. All the methods share these terms, and the spin–orbit shift.", "charges_and_bond_orders": "Intrinsic charges and spin populations come from the DFT code's own form of intrinsic atomic orbitals, and bond orders are Wiberg–Mayer indices in similar orbitals.", "spin_orbit_coupling": "Its shift is that of self-consistent two-component PBE0, in a triple-zeta basis with spin–orbit core potentials on heavy atoms. A light degenerate radical has its first-order lowering instead, and a free F, Cl or Br atom has its hydride's shift plus that lowering (an atom's from the DFT code's built-in PBE atom)."}, "check_against_measurements": "This reaction counts as unchecked, as the check had too few cases like it. On 36 measured main-group bond enthalpies (nearly all to H, halogens or alkyls, and none of them to Ga or In), ωB97M-V is off by a mean of 10 kJ/mol (3.1%), and passes the marks that were set beforehand.", "check_of_the_search": "Of 139 random reactions that were searched again, with 2.5 times the effort and other random starts, 0 of 263 species and 2 of 32 saddles came out over 4 kJ/mol lower. The largest fall in a barrier was 41 kJ/mol (13%). The reaction enthalpies moved by a mean of 0.1 kJ/mol (0.04%). That leaves out 1 whose repeat hadn't ended.", "doubts": ["TeCl has a degenerate ground state, whose spin–orbit lowering (about 22 kJ/mol to first order) is treated only roughly, and may be missed in part or wholly. Every method shares that error."], "products_less_reactants": {"enthalpy_at_298_K_kJ_per_mol": {"ωB97M-V": 237.1, "PBE0-D3(BJ)": 242.8, "r²SCAN-D4": 233.8, "ωB97M(2)": 248.4, "CCSD(T)": 240.0}, "agreement": "The 5 values agree on its sign. They span 15 kJ/mol, or 6% of ωB97M-V's.", "its_parts_kJ_per_mol": {"ωB97M-V electronic energy": 268.2, "spin–orbit shift": -24.8, "PBE0-D3(BJ) zero-point energy": -7.8, "heating to 298 K": 1.5}, "PBE0-D3(BJ)_entropy_at_298_K_J_per_mol_K": 131, "ωB97M-V_Gibbs_energy_at_1_bar_kJ_per_mol": {"298 K": 198, "500 K": 170, "700 K": 142}, "D3(BJ)_dispersion's_part_of_PBE0's_value_kJ_per_mol": 7.4}, "the_broken_bond_in_PBE0-D3(BJ)": {"ligand": "NCO", "distances_Å": {"Te–N": 1.999}, "bond_order": 0.81, "relaxed_force_constant_N_per_m": 217, "ligand's_intrinsic_charge_e": -0.39, "ligand's_Bader_charge_e": -0.55, "electronic_energy_to_part_the_unrelaxed_fragments_kJ_per_mol": 276, "their_relaxation_afterwards_kJ_per_mol": {"the rest": 0, "the ligand": -2}}, "ceilings_on_the_rate": {"method": "A rough ceiling, as no path was searched: the equilibrium constant, times the rate at which the two products would rejoin if every collision of hard spheres 5 Å across did so, and at most kT/h. A barrier to rejoining, a change of spin or the need to line up makes the real rate lower, perhaps by powers of ten. It's the forward rate alone, in the high-pressure limit, so a small molecule at a reactor's pressure can be far slower, and a surface far faster. The rates aren't checked against measurements, and an error of 10 kJ/mol changes one 8-fold at 300 °C. The methods share their entropies, whose error can be tenfold too, and isn't in the spread.", "200 °C": {"log10_of_the_rate_per_s": {"ωB97M-V": -9.4, "PBE0-D3(BJ)": -10.0, "r²SCAN-D4": -9.0, "ωB97M(2)": -10.6, "CCSD(T)": -9.7}, "spread_across_methods_in_powers_of_ten": 1.6, "in_ωB97M-V": {"set_by": "the products' parting", "ΔH_kJ_per_mol": 236, "log10_of_the_prefactor_of_exp(−ΔH/RT)_per_s": 16.7}}, "300 °C": {"log10_of_the_rate_per_s": {"ωB97M-V": -4.8, "PBE0-D3(BJ)": -5.3, "r²SCAN-D4": -4.5, "ωB97M(2)": -5.8, "CCSD(T)": -5.0}, "spread_across_methods_in_powers_of_ten": 1.3, "in_ωB97M-V": {"set_by": "the products' parting", "ΔH_kJ_per_mol": 236, "log10_of_the_prefactor_of_exp(−ΔH/RT)_per_s": 16.7}}, "400 °C": {"log10_of_the_rate_per_s": {"ωB97M-V": -1.6, "PBE0-D3(BJ)": -2.0, "r²SCAN-D4": -1.3, "ωB97M(2)": -2.4, "CCSD(T)": -1.8}, "spread_across_methods_in_powers_of_ten": 1.1, "in_ωB97M-V": {"set_by": "the products' parting", "ΔH_kJ_per_mol": 235, "log10_of_the_prefactor_of_exp(−ΔH/RT)_per_s": 16.7}}}, "species": [{"species": "TeCl(NCO)", "name": "chloro(isocyanato)tellurium", "formula": "CClNOTe", "spin": "singlet", "starts_relaxed": {"by the learned potential": 24, "by DFT, until clearly higher": 3}, "in_PBE0-D3(BJ)": {"bonds_to_the_centre": [{"ligand": "Cl", "count": 1, "distances_Å": {"Te–Cl": 2.326}, "bond_order": 0.9, "relaxed_force_constant_N_per_m": 232, "ligand's_intrinsic_charge_e": -0.31}, {"ligand": "NCO", "count": 1, "distances_Å": {"Te–N": 1.999}, "bond_order": 0.81, "relaxed_force_constant_N_per_m": 217, "ligand's_intrinsic_charge_e": -0.39}], "angles_degrees": {"Cl–Te–N": [99]}, "centre's_charge_e": {"intrinsic": 0.7, "Bader": 1.01}, "dipole_moment_D": 2.35, "highest_filled_level_eV": -6.67, "orbital_gap_eV": 3.96, "zero_point_energy_kJ_per_mol": 36.9, "entropy_at_298_K_J_per_mol_K": 354, "strongest_harmonic_infrared_bands_[cm⁻¹,km/mol]": [[377, 40], [472, 38], [628, 20], [1407, 39], [2324, 1410]], "atoms_Å": "Te 0.000 0.000 0.000; Cl 1.289 -1.692 0.942; O 1.803 -1.010 -3.428; C 1.428 -0.379 -2.530; N 1.103 0.362 -1.627"}}, {"species": "TeCl", "name": "tellurium monochloride", "formula": "ClTe", "spin": "doublet", "⟨S²⟩_in_ωB97M-V": 0.753, "starts_relaxed": {"by the learned potential": 8, "by DFT, until clearly higher": 1}, "in_PBE0-D3(BJ)": {"bonds_to_the_centre": [{"ligand": "Cl", "count": 1, "distances_Å": {"Te–Cl": 2.31}, "bond_order": 1.04, "relaxed_force_constant_N_per_m": 254, "ligand's_intrinsic_charge_e": -0.27}], "centre's_charge_e": {"intrinsic": 0.27, "Bader": 0.44}, "centre's_intrinsic_spin_population": 0.92, "dipole_moment_D": 1.35, "highest_filled_level_eV": -6.43, "orbital_gap_eV": 2.1, "zero_point_energy_kJ_per_mol": 2.4, "entropy_at_298_K_J_per_mol_K": 253, "strongest_harmonic_infrared_bands_[cm⁻¹,km/mol]": [[394, 27]], "atoms_Å": "Te 0.000 0.000 0.000; Cl -0.025 -2.109 0.943"}}, {"species": "NCO", "name": "the neutral radical of the isocyanato ligand", "formula": "CNO", "smiles": "[N]=C=O", "spin": "doublet", "⟨S²⟩_in_ωB97M-V": 0.764}], "run_times": ["search over shapes, conformers and spins, with the learned potential OrbMol-v2, 3 runs (2 to 5 atoms): 8 to 30 s each on 4 vCPUs (AMD EPYC).", "PBE0-D3(BJ) relaxations and vibrations, in the DFT code, 3 runs (2 to 5 atoms): 47 to 302 s each on 4 vCPUs (AMD EPYC, Intel Xeon).", "single points in four functionals, with PBE0's charges and bond orders, in the DFT code, 3 runs (2 to 5 atoms): 20 to 116 s each on 4 vCPUs (AMD EPYC).", "PBE0 single points without and with spin–orbit coupling, in the DFT code, 3 runs (2 to 5 atoms): 13 to 14 s each on 4 vCPUs (AMD EPYC).", "CCSD(T) in a triple-zeta basis, and MP2 in a quadruple-zeta one, in the DFT code (5 atoms): 33 s on 8 vCPUs (AMD EPYC).", "CCSD(T) in a triple-zeta basis, and MP2 in a quadruple-zeta one, in the DFT code, 2 runs (2 to 3 atoms): 16 to 20 s each on 4 vCPUs (AMD EPYC).", "PBE0-D3(BJ) single points of the two unrelaxed fragments, in the DFT code (2 atoms): 12 s on 4 vCPUs (AMD EPYC)."]}